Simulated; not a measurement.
{"formula": "Pr3Tl5", "space_group": "Cmcm", "property": "surface energy and work function", "of": {"face": "(1 1 1)", "termination": "Pr, with Pr at 0.45 Å and 2 Tl at 0.66 Å beneath it as cut"}, "method": {"name": "r²SCAN on a slab", "program": "our DFT code", "known_error": "In our r²SCAN tests, work functions were 0.2 eV too low on average and up to 0.7 (37 faces of 16 crystals), and five elements' mean surface energies within 21% of measurement; compounds' are untested."}, "notes": ["The surface stress is rough: in our test on one face of a metal, it went from 0.8 to 1.9 N/m with the mesh and the thickness.", "The cut breaks 19.2 Pr–Tl (3.20 to 3.64 Å) and 3.6 Tl–Tl (3.37 to 3.47 Å) bonds per nm², for the two new faces together.", "The slab is bare and stoichiometric. A learned potential (PET-OMat) chose its cut and starting positions, from which r²SCAN relaxed it. A reconstruction may have been missed, and no other thickness was tried.", "The values leave out spin–orbit coupling.", "The remaining notes are on the crystal's structure and ground state.", "Pr is calculated as trivalent, with its 4f electrons held in the core, so their moment and levels are left out. Its PAW file is pslibrary's, regenerated with an added f projector that was set by agreement with VASP.", "The ground state's values with spin–orbit coupling are our DFT code's without it, plus the changes that VASP finds in r²SCAN, since our DFT code can't add it with our PAW files that hold 4f electrons in the core."], "caution": "Some of these results are doubtful; see the notes after them.", "values": {"surface_energy_J_per_m2": 0.76, "work_function_eV": 3.37, "tensile_surface_stress_averaged_over_directions_N_per_m": 1.3, "outer_atoms_move_out_from_slab_middle_A": {"Pr": -0.27}}, "structure": {"cell": {"a": 10.343, "b": 8.395, "c": 10.699}, "sites": [["Pr", "4c", 0, 0.1284, 0.25], ["Pr", "8e", 0.2971, 0, 0], ["Tl", "4c", 0, 0.5112, 0.25], ["Tl", "8f", 0, 0.1923, 0.5444], ["Tl", "8g", 0.215, 0.7928, 0.25]], "relaxed_in": "r²SCAN", "starting_structure": "a calculated one from the Materials Project", "slab": {"atoms": 32, "thickness_A": 11.1, "surface_cell": {"a": 6.66, "b": 12.6, "gamma": 83.8}}}, "ground_state": {"method": "r²SCAN", "program": "our DFT code", "energy_above_hull_meV_per_atom": 0, "magnetic_order_without_4f_moments": "none"}, "notes_on_the_results": {"notes": ["Relaxing moves Pr atoms by up to 1.0 Å, so the values are of a face that has rearranged, and may no longer end as it was cut.", "Another cut of this face gives 0.79 J/m²."]}, "run_times": {"this_property": ["The learned potential PET-OMat, first guess at the structure, which DFT may not use (16 atoms): 8 s on 4 vCPUs (Intel Xeon).", "The learned potential PET-OMat, screening and relaxations of candidate slabs, 3 runs (at most 112 atoms): from 39 s (1 face) to 5.6 min (13 faces) on 16 vCPUs (AMD EPYC), summing to 7.3 min.", "Our DFT code, r²SCAN relaxation in a fixed cell, 6 runs (cell with vacuum): from 26 s (16 atoms, 36 k-points, 5 steps) to 1.9 min (32 atoms, 18 k-points, 9 steps) on 16 vCPUs (AMD EPYC), summing to 8.1 min.", "Our DFT code, r²SCAN single point, 10 runs: from 24 s (16 atoms, 567 k-points) to 81 s (32 atoms, 45 k-points, cell with vacuum) on 16 vCPUs (AMD EPYC), summing to 8.9 min.", "Together these used 6.5 vCPU-hours.", "These runs were for 6 cuts of its faces together."]}}